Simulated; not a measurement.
{"formula": "Cs2SiS3", "space_group": "C2/m", "property": "electric field gradients and quadrupole couplings", "method": {"name": "r²SCAN+rVV10", "program": "dft", "known_error": "In our tests on 74 crystals, 83 quadrupole couplings of various elements lay typically 10% from the measured ones, and within 25% four times in five, though small ones can be far off."}, "notes": ["The gradients are for atoms at rest. Vzz is the tensor's principal value of largest size. A coupling is the size of eQVzz/h, for the isotope's tabulated quadrupole moment Q (Stone, IAEA, INDC(NDS)-0833, 2021). A site's number counts its element's sites in the structure's order.", "The remaining notes are on the crystal's structure and ground state.", "The gap in r²SCAN+rVV10 is typically 20 to 30% too narrow, by our tests."], "caution": "Some of these results are doubtful; see the notes after them.", "structure": {"cell": {"a": 13.57, "b": 7.123, "c": 9.83, "beta": 124.89}, "sites": [["Cs", "4i", 0.0782, 0, 0.3569], ["Cs", "4i", 0.2979, 0, 0.1865], ["Si", "4i", 0.3881, 0, 0.8252], ["S", "4g", 0, 0.2734, 0], ["S", "4i", 0.2186, 0, 0.7796], ["S", "4i", 0.392, 0, 0.6174]], "relaxed_in": "r²SCAN+rVV10", "starting_structure": "a calculated one from the Materials Project"}, "values": {"sites": {"Cs1": {"Vzz_1e21_V_per_m2": 8.92, "asymmetry": 0.2, "isotope": "133Cs", "quadrupole_coupling_size_MHz": 0.74, "highest_NQR_line_MHz": 0.158}, "Cs2": {"Vzz_1e21_V_per_m2": 4.47, "asymmetry": 0.24, "isotope": "133Cs", "quadrupole_coupling_size_MHz": 0.371, "highest_NQR_line_MHz": 0.079}, "Si": {"Vzz_1e21_V_per_m2": -3.63, "asymmetry": 0.8}, "S1": {"Vzz_1e21_V_per_m2": -11.7, "asymmetry": 0.61, "Vzz_axis": "at 90° to its shortest bond (to Si)", "isotope": "33S", "quadrupole_coupling_size_MHz": 19.7, "highest_NQR_line_MHz": 10.4}, "S2": {"Vzz_1e21_V_per_m2": 11.4, "asymmetry": 0.24, "Vzz_axis": "towards a neighbouring Si", "isotope": "33S", "quadrupole_coupling_size_MHz": 19.2, "highest_NQR_line_MHz": 9.7}, "S3": {"Vzz_1e21_V_per_m2": 11.8, "asymmetry": 0.2, "Vzz_axis": "along c (towards a neighbouring Si)", "isotope": "33S", "quadrupole_coupling_size_MHz": 19.8, "highest_NQR_line_MHz": 9.98}}}, "ground_state": {"method": "r²SCAN+rVV10", "program": "dft", "energy_above_hull_meV_per_atom": 0, "magnetic_order": "none"}, "notes_on_the_results": {"notes": ["By Löwdin's projections, S1's p orbital along the axis of Vzz holds 1.77 electrons, and the two across it 1.43 each on average; S2's p orbital along the axis of Vzz holds 1.34 electrons, and the two across it 1.69 each on average; S3's p orbital along the axis of Vzz holds 1.34 electrons, and the two across it 1.68 each on average. These counts move charge from anions to cations, so they compare only between sites with like neighbours, and to about 0.03 electron. In our tests such counts followed large changes of a gradient, but not always those of about 10%.", "Where the asymmetry is near 1, Vzz's sign and axis say little."]}, "run_times": {"this_property": ["r²SCAN+rVV10 single point with electric field gradients (12 atoms, 108 k-points): 7 s on 16 vCPUs (AMD EPYC).", "r²SCAN+rVV10 single point (12 atoms, 108 k-points): 11 s on 16 vCPUs (AMD EPYC).", "Together these used 4.8 vCPU-minutes."]}}